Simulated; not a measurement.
{"material": "ZrSSe (S–Zr–Se from the bottom) on GaSe, parallel", "series": ["One layer on GaSe, parallel, on a common lattice: the upper layer changes", "ZrSSe (S–Zr–Se from the bottom) on one layer, parallel, on a common lattice: the lower layer changes"], "method": "Plane-wave PAW DFT in VASP, with static nuclei and a dipole correction, for a free-standing stack. It's relaxed in r²SCAN+rVV10 at 480 eV and 12×12 k-points, and again in each of rev-vdW-DF2, optB86b-vdW and LDA, on that method's own lattice. The layers are strained to one lattice, at which their tensions cancel, so there is no moiré. HSE06-D3(BJ) gives single points on the r²SCAN+rVV10 structures, at 350 eV and 9×9 k-points. Levels are generalised Kohn–Sham ones, on the mesh and the lines of symmetry, or for HSE06 on its mesh and at the main method's edges and valleys. Spin–orbit coupling is left out unless it's named, and starts with spin were tried in r²SCAN+rVV10. Each layer's type of structure is assumed, and it may never have been made in that form. The whole upper layer is shifted along the cell's long diagonal, and at each shift only its mean place in the plane is held. Each stacking keeps its symmetry, which in the hollows is threefold. Barriers and stresses are read from a Fourier series through those energies and slopes. Real bilayers switch by moving their walls, so the barrier gives no coercive field. The FFT grids are set by hand, so that compared runs share them, and VASP warns wherever one is under its accurate size.", "definitions": "In the eclipsed stacking the facing anions lie over each other, and the hollow ones are a third and two thirds of the cell's long diagonal from it. A stacking's letters are its planes' sites from the bottom, with capitals for the anions and a space between layers. Two layers are parallel if the sites run the same way from the first plane of each to its second. The binding energy is against the layers alone on the same lattice, per area of one interface, and a spacing is between the facing planes of atoms. The potential's step is the electrostatic potential in the vacuum above less that below, and so is positive where the dipole points up. An electron's vacuum level is that much higher below than above. The polarisation is the dipole per area, which is ε₀ times the step. The moved electrons are those that cross the middle of a gap as the layers are put together.", "known_errors": ["Against measurements, r²SCAN+rVV10's mean absolute error, as a share of their mean, is 16% for the steps of BN's and four dichalcogenides' parallel stacks of 2 to 6 layers (chiefly Wang et al., arXiv:2108.07659, and Cao et al., arXiv:2407.20303; 14 values, mostly too low; 18% in changes between like cases, with 13 of 16 the right way; mark met); 2.8% for a BN bilayer's steps up to 1.7 GPa (arXiv:2609.30491; 5 values, mostly too high; 13% in changes between like cases, with 10 of 10 the right way; mark met); 6% for the splittings at K between the layers of WSe₂ (2 values; 36% in changes between like cases, with 1 of 1 the right way; mark met); 7% for bilayers' shear modes (10 values, mostly too low; 29% in changes between like cases, with 4 of 4 the right way; mark met); 6% for their breathing modes (7 values, mostly too low; 48% in changes between like cases, with 5 of 5 the right way; mark met); 51% for a shear wall's width in WS₂ (Weston et al., arXiv:1911.12664, who don't define it; 1 value, too high; mark missed); 0.3% for hexagonal layers' lattice constants, against their bulk crystals' (11 values, mostly too high; 2.2% in changes between like cases, with 53 of 53 the right way; mark met); 1.6% for the distances between layers' middles, against their bulk crystals' (13 values, mostly too high; 3.4% in changes between like cases, with 67 of 67 the right way; mark met). The marks are our own, and were set beforehand.", "Barriers and binding energies weren't checked against measurements. In an early sample of these bilayers, the bridge's energy differs from the RPA's by 6% (40 cases, and 30% at worst) in r²SCAN+rVV10, and by 77% (40 cases, mostly above, and 124% at worst) in HSE06-D3(BJ). Neither the RPA nor HSE06-D3(BJ) has its own spacings, on which that energy depends steeply.", "The LDA has no long-range dispersion. Its binding energies in an early sample of bilayers differ from r²SCAN+rVV10's by 34% (144 cases, mostly below, and 50% at worst).", "In an early sample, Quantum ESPRESSO differs from VASP by 7% (47 cases, mostly below, and at worst −9.9 against +1.9 mV) in the step, and 11% (56 cases, mostly below, and 18% at worst) in the bridge's energy. Each such percentage is the sum of the differences' sizes over the sum of the values'. A later case can differ by more than the sample's worst.", "A Janus layer's own step differs between the codes through Quantum ESPRESSO's potentials, which were made for PBE. In one MoSSe layer its step is 11% under VASP's with PseudoDojo's and 5% over with SG15's, while harder potentials move VASP's by under 2%.", "Band edges and gaps weren't checked against measurements. These methods' gaps, HSE06's included, are usually under a free layer's quasiparticle gap."], "layers_from_the_bottom": [{"layer": "GaSe", "structure": "of GaSe's type", "r²SCAN+rVV10": {"own_lattice_constant_A": 3.751, "strain_percent": -0.22, "size_of_its_own_step_V": 0.0}}, {"layer": "ZrSSe (S–Zr–Se from the bottom)", "structure": "octahedral (T)", "r²SCAN+rVV10": {"own_lattice_constant_A": 3.733, "strain_percent": 0.25, "size_of_its_own_step_V": 0.076}}], "symmetry": "The two hollow stackings aren't related by symmetry, so they can differ in energy, and their dipoles needn't be opposite.", "lattice_constant_A": {"r²SCAN+rVV10": 3.742, "rev-vdW-DF2": 3.748, "optB86b-vdW": 3.741, "LDA": 3.683}, "binding_energy_in_the_lower_hollow_meV_per_A2": {"r²SCAN+rVV10": 15.99, "LDA": 10.84}, "stackings": {"first hollow": {"sites": "AbbA BcA", "spacing_A": {"r²SCAN+rVV10": 3.151, "rev-vdW-DF2": 3.08, "optB86b-vdW": 3.08, "LDA": 2.94}, "potential's_step_mV": {"r²SCAN+rVV10": -106.5, "rev-vdW-DF2": -98.9, "optB86b-vdW": -93.0, "LDA": -142.0, "HSE06-D3(BJ)": -69.7}, "upward_force_left_on_the_upper_layer_eV_per_A_per_cell": {"HSE06-D3(BJ)": -0.099}, "electrons_moved_up_1e12_per_cm2": {"r²SCAN+rVV10": [1.23]}, "shear_mode_of_rigid_layers_per_cm": {"r²SCAN+rVV10": 15.0, "rev-vdW-DF2": 14.9, "optB86b-vdW": 15.0, "LDA": 15.8}, "breathing_mode_of_rigid_layers_per_cm": {"r²SCAN+rVV10": 30.3, "rev-vdW-DF2": 30.9, "optB86b-vdW": 30.9, "LDA": 33.2}, "gap_eV": {"r²SCAN+rVV10": 0.864, "rev-vdW-DF2": 0.662, "rev-vdW-DF2 with spin–orbit coupling": 0.624, "optB86b-vdW": 0.664, "LDA": 0.547, "HSE06": 1.274}, "valence_and_conduction_edges_against_the_vacuum_above_eV": {"r²SCAN+rVV10": [-6.08, -5.216], "rev-vdW-DF2": [-6.033, -5.37], "rev-vdW-DF2 with spin–orbit coupling": [-5.99, -5.366], "optB86b-vdW": [-5.996, -5.331], "LDA": [-6.023, -5.476], "HSE06": [-6.302, -5.028]}, "their_places": {"r²SCAN+rVV10": ["0.18 of the way from Γ to K, with 88% and 12% on the layers from the bottom", "M, with 1% and 99% on the layers from the bottom"], "rev-vdW-DF2 with spin–orbit coupling": ["Γ, with 2% and 98% on the layers from the bottom", "M, with 1% and 99% on the layers from the bottom"], "HSE06": ["0.18 of the way from Γ to K, with 89% and 11% on the layers from the bottom", "M, with 1% and 99% on the layers from the bottom"]}}, "second hollow": {"sites": "AbbA CaB", "energy_over_the_first_hollow_meV_per_cell": {"r²SCAN+rVV10": 13.27, "optB86b-vdW": 15.04, "LDA": 23.23, "HSE06-D3(BJ)": 16.49}, "spacing_A": {"r²SCAN+rVV10": 3.22, "rev-vdW-DF2": 3.137, "optB86b-vdW": 3.138, "LDA": 3.036}, "potential's_step_mV": {"r²SCAN+rVV10": -71.1, "rev-vdW-DF2": -47.4, "optB86b-vdW": -40.1, "LDA": -67.5, "HSE06-D3(BJ)": -46.3}, "upward_force_left_on_the_upper_layer_eV_per_A_per_cell": {"HSE06-D3(BJ)": -0.099}, "electrons_moved_up_1e12_per_cm2": {"r²SCAN+rVV10": [0.05]}, "shear_mode_of_rigid_layers_per_cm": {"r²SCAN+rVV10": 11.8, "rev-vdW-DF2": 11.6, "optB86b-vdW": 11.7, "LDA": 10.1}, "breathing_mode_of_rigid_layers_per_cm": {"r²SCAN+rVV10": 28.0, "rev-vdW-DF2": 28.8, "optB86b-vdW": 28.9, "LDA": 28.5}, "gap_eV": {"r²SCAN+rVV10": 0.839, "rev-vdW-DF2": 0.621, "rev-vdW-DF2 with spin–orbit coupling": 0.587, "optB86b-vdW": 0.621, "LDA": 0.507, "HSE06": 1.262}, "valence_and_conduction_edges_against_the_vacuum_above_eV": {"r²SCAN+rVV10": [-6.055, -5.216], "rev-vdW-DF2": [-5.989, -5.369], "rev-vdW-DF2 with spin–orbit coupling": [-5.951, -5.364], "optB86b-vdW": [-5.951, -5.33], "LDA": [-5.978, -5.471], "HSE06": [-6.289, -5.027]}, "their_places": {"r²SCAN+rVV10": ["0.18 of the way from Γ to K, with 89% and 11% on the layers from the bottom", "M, with 1% and 99% on the layers from the bottom"], "rev-vdW-DF2 with spin–orbit coupling": ["0.14 of the way from Γ to K, with 85% and 15% on the layers from the bottom", "M, with 1% and 99% on the layers from the bottom"], "HSE06": ["0.18 of the way from Γ to K, with 90% and 10% on the layers from the bottom", "M, with 1% and 99% on the layers from the bottom"]}}, "bridge": {"sites": "midway between the hollows", "energy_over_the_first_hollow_meV_per_cell": {"r²SCAN+rVV10": 19.25, "LDA": 23.04, "HSE06-D3(BJ)": 27.9}, "spacing_A": {"r²SCAN+rVV10": 3.276, "LDA": 3.08}, "potential's_step_mV": {"r²SCAN+rVV10": -111.4, "LDA": -146.9, "HSE06-D3(BJ)": -76.0}, "upward_force_left_on_the_upper_layer_eV_per_A_per_cell": {"HSE06-D3(BJ)": -0.095}}, "eclipsed": {"sites": "AbbA AbC", "energy_over_the_first_hollow_meV_per_cell": {"r²SCAN+rVV10": 70.39, "optB86b-vdW": 70.51, "LDA": 60.88, "HSE06-D3(BJ)": 109.91}, "spacing_A": {"r²SCAN+rVV10": 3.736, "rev-vdW-DF2": 3.622, "optB86b-vdW": 3.618, "LDA": 3.517}, "potential's_step_mV": {"r²SCAN+rVV10": -203.3, "rev-vdW-DF2": -230.1, "optB86b-vdW": -221.9, "LDA": -318.0, "HSE06-D3(BJ)": -153.5}, "upward_force_left_on_the_upper_layer_eV_per_A_per_cell": {"HSE06-D3(BJ)": -0.086}}}, "sliding_between_the_hollows": {"change_in_the_step_from_the_first_to_the_second_mV": {"r²SCAN+rVV10": 35.4, "rev-vdW-DF2": 51.5, "optB86b-vdW": 52.9, "LDA": 74.5, "HSE06-D3(BJ)": 23.4}, "half_the_change_in_polarisation_pC_per_m": {"r²SCAN+rVV10": 0.157, "rev-vdW-DF2": 0.228, "optB86b-vdW": 0.234, "LDA": 0.33, "HSE06-D3(BJ)": 0.103}, "methods_agree_on_that_change's_sign": "yes", "methods_agree_on_the_lower_hollow": "yes", "barrier_from_the_lower_hollow_meV_per_cell": {"r²SCAN+rVV10": 20.07, "LDA": 26.12}, "barrier_from_the_lower_hollow_meV_per_A2": {"r²SCAN+rVV10": 1.655, "LDA": 2.223}, "barrier_from_the_higher_hollow_meV_per_cell": {"r²SCAN+rVV10": 6.8, "LDA": 2.89}, "largest_shear_stress_out_of_the_lower_hollow_MPa": {"r²SCAN+rVV10": 338.0, "optB86b-vdW": 344.0, "LDA": 399.0}}, "r²SCAN+rVV10_along_the_long_diagonal": {"shift_from_the_eclipsed_stacking_A": [0.0, 1.08, 2.161, 2.701, 3.241, 3.781, 4.321, 5.402], "energy_meV_per_cell": [70.39, 43.98, 0.0, 9.33, 19.25, 18.14, 13.27, 46.57], "spacing_A": [3.736, 3.478, 3.151, 3.211, 3.276, 3.263, 3.22, 3.503], "potential's_step_mV": [-203.3, -173.6, -106.5, -115.1, -111.4, -89.4, -71.1, -160.9]}, "r²SCAN+rVV10_structure_in_the_first_hollow": {"cell_A": [[3.2411, -1.8713, 0.0], [3.2411, 1.8713, 0.0], [0.0, 0.0, 25.0]], "fractional_positions": {"Se": "0.0000 0.0000 0.2823; 0.0000 0.0000 0.4729; 0.0000 0.0000 0.7189", "Ga": "0.3333 0.3333 0.3289; 0.3333 0.3333 0.4262", "S": "0.3333 0.3333 0.5989", "Zr": "0.6667 0.6667 0.6543"}}, "run_times": ["r²SCAN+rVV10 relaxation in VASP, 10 runs (3 to 4 atoms): 57 to 407 s each on 8 vCPUs (AMD EPYC, Intel Xeon).", "r²SCAN+rVV10 relaxation in VASP, 10 runs (4 to 7 atoms): 359 to 3,013 s each on 16 vCPUs (AMD EPYC, Intel Xeon).", "r²SCAN+rVV10 single point and bands in VASP, 2 runs (7 atoms): 245 to 354 s each on 32 vCPUs (AMD EPYC, Intel Xeon).", "r²SCAN+rVV10 single points in VASP, 2 runs (7 atoms): 846 to 1,023 s each on 16 vCPUs (AMD EPYC).", "rev-vdW-DF2 relaxation in VASP, 13 runs (3 to 7 atoms): 46 to 509 s each on 8 vCPUs (AMD EPYC, Intel Xeon).", "rev-vdW-DF2 relaxation in VASP, 5 runs (7 atoms): 425 to 900 s each on 16 vCPUs (AMD EPYC).", "rev-vdW-DF2 single point and bands in VASP, 2 runs (7 atoms): 145 to 162 s each on 16 vCPUs (AMD EPYC).", "rev-vdW-DF2 single point and bands with spin–orbit coupling in VASP, 2 runs (7 atoms): 555 to 1,080 s each on 32 vCPUs (AMD EPYC, Intel Xeon).", "rev-vdW-DF2 single points in VASP, 2 runs (7 atoms): 423 to 819 s each on 8 vCPUs (AMD EPYC).", "optB86b-vdW relaxation in VASP, 13 runs (3 to 7 atoms): 59 to 363 s each on 8 vCPUs (AMD EPYC, Intel Xeon).", "optB86b-vdW relaxation in VASP, 5 runs (7 atoms): 255 to 521 s each on 16 vCPUs (AMD EPYC, Intel Xeon).", "optB86b-vdW single point and bands in VASP, 2 runs (7 atoms): 177 to 211 s each on 16 vCPUs (AMD EPYC).", "optB86b-vdW single points in VASP, 2 runs (7 atoms): 605 to 680 s each on 8 vCPUs (AMD EPYC).", "LDA relaxation in VASP, 13 runs (3 to 7 atoms): 32 to 279 s each on 8 vCPUs (AMD EPYC, Intel Xeon).", "LDA relaxation in VASP, 5 runs (7 atoms): 289 to 656 s each on 16 vCPUs (AMD EPYC).", "LDA single point and bands in VASP, 2 runs (7 atoms): 175 to 278 s each on 16 vCPUs (AMD EPYC).", "LDA single points in VASP, 2 runs (7 atoms): 325 to 393 s each on 8 vCPUs (Intel Xeon).", "HSE06-D3(BJ) single point in VASP, 4 runs (7 atoms): 1,742 to 3,048 s each on 32 vCPUs (AMD EPYC, Intel Xeon).", "r²SCAN+rVV10 single points with spin in VASP, 2 runs (7 atoms): 386 to 478 s each on 16 vCPUs (AMD EPYC).", "r²SCAN+rVV10 single points of the layers, together and alone, in VASP, 2 runs (7 atoms): 248 to 348 s each on 16 vCPUs (AMD EPYC, Intel Xeon).", "r²SCAN+rVV10 relaxation in VASP (7 atoms): 523 s on 32 vCPUs (AMD EPYC)."]}